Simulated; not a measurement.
{"formula": "Hg2ReO5(OH)", "space_group": "Cm", "property": "refractive index and optical absorption", "method": {"name": "r²SCAN+rVV10 by independent particles, moved to HSE06's gap, without excitons, local fields, phonons or spin–orbit coupling", "program": "dft", "known_error": "In our tests on 54 crystals with direct gaps over 1.2 eV, it missed the refractive index measured below the gap by 3% on average, while Abbe numbers were about a quarter too high, and absorption near the edge was often only half the measured."}, "notes": ["Local fields would lower the index and the absorption most for light polarised perpendicular to its chains. If p, d or f levels of Hg and Re form a band edge, spin–orbit coupling mixes them, which can brighten a weak or forbidden transition, though not one that parity forbids, and can shrink the spread between polarisations.", "The onsets share the error of HSE06's gap. In our tests on 25 oxides of early transition metals to which it gave 2 to 4 eV, HSE06 missed the measured gap, mostly an edge of absorption, by 0.4 eV on average, and was usually too wide.", "The remaining notes are on the crystal's structure and ground state.", "The gap in r²SCAN+rVV10 is typically 20 to 30% too narrow, by our tests."], "values": {"refractive_index_at_long_wavelengths": 2.0, "electronic_permittivity": 4.02, "refractive_index_at_589_nm": 2.06, "refractive_index_at_589_nm_by_polarisation": {"at 51° from c": 1.99, "at 13° from a": 2.05, "along b": 2.13}, "birefringence_at_long_wavelengths": 0.129, "birefringence_at_589_nm": 0.137, "abbe_number": 25, "onset_of_direct_absorption_at_1_per_μm_eV": 4.12, "onset_above_band_gap_eV": 0.28, "onset_of_direct_absorption_at_10_per_μm_eV": 4.88, "direct_absorption_at_589_nm_per_μm": 0, "efficiency_of_an_ideal_solar_cell_0.5_μm_thick_by_direct_absorption_percent": 0.0}, "structure": {"cell": {"a": 8.85, "b": 6.754, "c": 6.546, "beta": 128.2}, "sites": [["Hg", "4b", 0, 0.2476, 0], ["Re", "2a", 0.0641, 0, 0.5476], ["O", "2a", 0.1818, 0, 0.8857], ["O", "2a", 0.5488, 0, 0.8696], ["O", "2a", 0.8225, 0, 0.4024], ["O", "2a", 0.918, 0, 0.0848], ["O", "4b", 0.146, 0.2186, 0.5068], ["H", "2a", 0.6888, 0, 0.9454]], "relaxed_in": "r²SCAN+rVV10", "starting_structure": "a calculated one from the Alexandria database"}, "ground_state": {"method": "r²SCAN+rVV10", "program": "dft", "energy_above_hull_meV_per_atom": 49, "magnetic_order": "none"}, "notes_on_the_results": {"notes": ["Every transition is moved up by 1.10 eV, which makes the least direct gap 3.87 eV, as in HSE06. The band gap in HSE06 is 3.83 eV, and without phonons nothing is absorbed between the two.", "The transition across r²SCAN+rVV10's least direct gap, at Γ, is forbidden or nearly so: its Kane energy 2|p|²/m is under 0.01 eV. The first transition at that point whose mean Kane energy is 1 eV or more lies 2.73 eV higher.", "Some polarisation reaches 1 per μm at 4.08 eV, and at 4.62 eV all of them do, a spread of 0.54 eV. The first polarisation lies perpendicular to the ab plane and the last along b, 90° apart.", "Up to 11 eV, the mean ε₂, smoothed by 0.1 eV, has peaks of 5.6 at 6.0 eV, 3.5 at 6.7 eV and 5.3 at 8.5 eV.", "Spin–orbit coupling, which is left out, narrows the band gap by 0.07 eV, but hardly changes the least direct one."]}, "run_times": {"this_property": ["HSE06 single point with band energies (10 atoms, 4×4×4 k-mesh, bands at 2 k-points): 20 s on 16 vCPUs (Intel Xeon).", "r²SCAN+rVV10 single point with independent-particle optics (10 atoms, 5×5×5 k-mesh, 84 bands, k·p interpolation between the k-points): 61 s on 4 vCPUs (Intel Xeon).", "r²SCAN+rVV10 single point with independent-particle optics (10 atoms, 5×5×5 k-mesh, 1 k-point for the optics, 22 empty bands): 51 s on 4 vCPUs (Intel Xeon).", "Together these used 13 vCPU-minutes."]}}